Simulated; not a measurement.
{"formula": "VZn3", "space_group": "R-3m", "property": "magnetic ground state among collinear orders", "method": {"name": "r²SCAN", "program": "dft", "known_error": "On metals of V to Ni other than oxides and halides in our tests, it told rightly whether a magnet has a net moment or is an antiferromagnet in 82 of 96, made strong magnets' net moments 14% too large on average, and gave moments to 13 of 22 that have no magnetic order. Its competing phases and elements may have used any of our builds. Put on one zero, their energies agreed within 0.13 meV per atom in nine of ten, but about one magnetic run in fifty ended in another state."}, "notes": ["The moments are spins alone, and a site's is that within a sphere whose radius is about 0.4 of its atom's shortest bond.", "Plain r²SCAN's moments in the antiferromagnetic metals that we tested were about right where the measured ones are large, but 1 to 2 μB too high where those are about 2 μB or less. Plain r²SCAN also gives moments, small or large, to many metals that have no magnetic order."], "caution": "Some of these results are doubtful; see the notes after them.", "structure": {"cell": {"a": 8.697, "c": 2.545}, "sites": [["V", "3a", 0, 0, 0], ["Zn", "9e", 0.5, 0, 0]], "relaxed_in": "r²SCAN", "starting_structure": "a calculated one from the Alexandria database"}, "values": {"magnetic_order": "antiferromagnetic", "kind_of_order_is_decided_in_this_method": true, "net_moment_μB_per_formula_unit": 0.0, "site_moments_μB": {"V": [1.51, -1.51]}, "list_of_orders": [{"order": "the ground state's order (spins opposed in all of the V–V pairs at 2.55 Å and 1/4 at 5.09 Å)", "energy_meV_per_magnetic_atom": -162}, {"order": "spins opposed in all of the V–V pairs at 2.55 Å and 3/4 at 5.09 Å (0.8 μB on V)", "energy_meV_per_magnetic_atom": -60}, {"order": "spins opposed in none of the V–V pairs at 2.55 Å and half at 5.09 Å (0.2 μB on V)", "energy_meV_per_magnetic_atom": -1.0}, {"order": "no moments", "energy_meV_per_magnetic_atom": 0}]}, "ground_state": {"method": "r²SCAN", "program": "dft", "energy_above_hull_meV_per_atom": 51}, "notes_on_the_results": {"notes": ["By their coarse meshes of k-points, the list's energies can be several meV off.", "The crystal's relaxation began in space group Imm2 with 4 atoms in the primitive cell, and ended within 0.03 Å of the higher symmetry of space group R-3m.", "The crystal lies 51 meV per atom above another structure of this formula, a measured one (COD 1527225) in space group Pm-3m.", "Spins are opposed in all of the V–V pairs at 2.55 Å. The spins form alternating (−1 1 1) layers, 2.4 Å apart.", "This is the lowest state found from 20 collinear starts. The list's distances and energies, per V, are from rougher runs with fewer k-points, on one structure close to the final one. With the two compared states relaxed and with the full k-points, this state lies 273 meV per V below parallel spins. The list leaves out further states, from +3.9 up.", "This order's structure is far from that of the state with which it's compared, and no relaxation from it ended with parallel spins, so their difference needn't be a coupling of the spins."]}}